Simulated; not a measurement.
{"formula": "Ba3AlO4", "space_group": "Pnma", "property": "phonon spectrum", "method": {"name": "harmonic phonons by finite displacements in r²SCAN", "program": "The DFT code for the forces and phonopy 4.13 for the interpolation, with our own scripts for the force constants and sums", "known_error": "In our tests on crystals that r²SCAN makes magnetic metals, the highest optical frequency at Γ, without any longitudinal shift, was typically 4% from the measured one and at worst 19% (12 crystals), but it gave a stable ferromagnet (hcp Co) a large imaginary mode in two programs."}, "notes": ["The force constants are from frozen waves at 8 distinct wavevectors, on a superlattice that is at least 14 Å across.", "The electrons are smeared by 0.15 eV, which weakens any anomaly that comes from the Fermi surface.", "The sums over the modes are given whether or not the crystal survives to each temperature, and leave out anharmonicity, thermal expansion, the electrons' part and the spins' part.", "The k-points can move a metal's low modes far: in our tests a denser mesh raised one by half in one metal, and made a large imaginary one real in another.", "The spectrum is that of this magnetic state, and weak moments that the real metal lacks could hide an instability.", "An instability that the Fermi surface causes between the calculated wavevectors could be missed, as could a weak one to a uniform strain.", "The Debye temperature is that of a Debye spectrum with the same mean frequency, and can lie far from the usual one, which rests on the sound waves.", "The dispersion's lines are in the reciprocal axes of the conventional cell, and run from Γ up to the wave that doubles the primitive cell. A point with * is interpolated, which is least sure for the lowest branches, and can make a real mode imaginary. Only the lowest and the highest modes are listed, and … stands for the rest.", "Wavevectors q are in the reciprocal axes of the conventional cell.", "The remaining notes are on the crystal's structure and ground state.", "Without a U, r²SCAN can turn an insulating oxide or halide with moments into a metal.", "r²SCAN can give a metal moments that are too large, or that the real one lacks, and can choose the wrong order."], "caution": "Some of these results are doubtful; see the notes after them.", "values": {"has_imaginary_modes": false, "highest_frequency_cm-1": 767, "optical_frequencies_at_gamma_cm-1": [53, 56, 66, 70, 70, 70, 71, 72, 73, 78, 79, 83, 84, 84, 88, 89, 91, 95, 96, 98, 98, 99, 101, 104, 105, 111, 112, 114, 116, 117, 120, 123, 132, 139, 142, 145, 146, 150, 153, 155, 155, 166, 167, 169, 172, 176, 179, 182, 183, 185, 189, 198, 200, 200, 208, 211, 218, 285, 286, 286, 296, 300, 319, 322, 341, 388, 394, 396, 399, 402, 409, 410, 421, 421, 422, 439, 441, 661, 661, 663, 666, 682, 684, 693, 699, 703, 704, 709, 728, 738, 739, 747, 749], "frequencies_at_zone_boundary_cm-1": {"q = (1/2, 0, 0)": [39, 39, 39, 39, 56, 56, 64, 64, 70, 70, 75, 75, 76, 76, 83, 83, 84, 84, 90, 90, 95, 95, 97, 97, 99, 99, 109, 109, 113, 113, 115, 115, 120, 120, 135, 135, 144, 144, 146, 146, 152, 152, 159, 159, 163, 163, 172, 172, 178, 178, 183, 183, 189, 189, 195, 195, 206, 206, 228, 228, 282, 282, 305, 305, 307, 307, 323, 323, 391, 391, 401, 401, 404, 404, 415, 415, 431, 431, 433, 433, 661, 661, 664, 664, 690, 690, 698, 698, 701, 701, 723, 723, 739, 739, 748, 748], "q = (0, 1/2, 0)": [48, 48, 48, 48, 62, 62, 66, 66, 71, 71, 75, 75, 78, 78, 82, 82, 90, 90, 91, 91, 93, 93, 97, 97, 104, 104, 107, 107, 114, 114, 116, 116, 119, 119, 127, 127, 139, 139, 142, 142, 156, 156, 164, 164, 166, 166, 169, 169, 173, 173, 182, 182, 183, 183, 185, 185, 226, 226, 237, 237, 285, 285, 297, 297, 306, 306, 336, 336, 395, 395, 397, 397, 406, 406, 413, 413, 428, 428, 436, 436, 662, 662, 663, 663, 683, 683, 692, 692, 698, 698, 707, 707, 758, 758, 764, 764], "q = (0, 0, 1/2)": [49, 49, 54, 54, 59, 59, 65, 65, 73, 73, 75, 75, 77, 77, 81, 81, 81, 81, 86, 86, 94, 94, 95, 95, 95, 95, 108, 108, 115, 115, 118, 118, 128, 128, 132, 132, 136, 136, 139, 139, 140, 140, 161, 161, 163, 163, 177, 177, 179, 179, 187, 187, 193, 193, 203, 203, 209, 209, 225, 225, 277, 277, 297, 297, 299, 299, 330, 330, 397, 397, 406, 406, 409, 409, 415, 415, 429, 429, 433, 433, 661, 661, 669, 669, 686, 686, 694, 694, 700, 700, 731, 731, 740, 740, 748, 748], "q = (0, 1/2, 1/2)": [51, 51, 57, 57, 60, 60, 65, 65, 66, 66, 70, 70, 76, 76, 81, 81, 85, 85, 92, 92, 96, 96, 99, 99, 104, 104, 107, 107, 115, 115, 117, 117, 128, 128, 134, 134, 139, 139, 146, 146, 150, 150, 166, 166, 168, 168, 169, 169, 174, 174, 177, 177, 181, 181, 199, 199, 202, 202, 242, 242, 277, 277, 296, 296, 299, 299, 335, 335, 395, 395, 402, 402, 410, 410, 411, 411, 427, 427, 445, 445, 661, 661, 667, 667, 688, 688, 690, 690, 696, 696, 708, 708, 756, 756, 767, 767], "q = (1/2, 1/2, 0)": [53, 53, 53, 53, 56, 56, 56, 56, 73, 73, 73, 73, 81, 81, 81, 81, 92, 92, 92, 92, 96, 96, 96, 96, 111, 111, 111, 111, 115, 115, 115, 115, 119, 119, 119, 119, 148, 148, 148, 148, 151, 151, 151, 151, 169, 169, 169, 169, 175, 175, 175, 175, 186, 186, 186, 186, 232, 232, 232, 232, 291, 291, 291, 291, 323, 323, 323, 323, 395, 395, 395, 395, 410, 410, 410, 410, 432, 432, 432, 432, 663, 663, 663, 663, 690, 690, 690, 690, 702, 702, 702, 702, 761, 761, 761, 761], "q = (1/2, 0, 1/2)": [55, 55, 56, 56, 59, 59, 61, 61, 67, 67, 74, 74, 76, 76, 82, 82, 85, 85, 89, 89, 93, 93, 102, 102, 102, 102, 102, 102, 109, 109, 117, 117, 124, 124, 134, 134, 136, 136, 144, 144, 148, 148, 152, 152, 170, 170, 172, 172, 180, 180, 187, 187, 197, 197, 200, 200, 202, 202, 226, 226, 287, 287, 291, 291, 309, 309, 319, 319, 397, 397, 405, 405, 406, 406, 426, 426, 427, 427, 429, 429, 664, 664, 665, 665, 690, 690, 690, 690, 705, 705, 730, 730, 740, 740, 747, 747], "q = (1/2, 1/2, 1/2)": [57, 57, 57, 57, 63, 63, 63, 63, 69, 69, 69, 69, 74, 74, 74, 74, 86, 86, 86, 86, 100, 100, 100, 100, 109, 109, 109, 109, 114, 114, 114, 114, 130, 130, 130, 130, 145, 145, 145, 145, 156, 156, 156, 156, 168, 168, 168, 168, 176, 176, 176, 176, 190, 190, 190, 190, 219, 219, 219, 219, 289, 289, 289, 289, 318, 318, 318, 318, 398, 398, 398, 398, 412, 412, 412, 412, 436, 436, 436, 436, 664, 664, 664, 664, 690, 690, 690, 690, 703, 703, 703, 703, 761, 761, 761, 761]}, "dispersion_cm-1": {"(ζ, 0, 0)": {"ζ = 0": [0, 0, 0, 53, 57, 66, 70, 70, 70, 71, 72, 73, 79, 79, 83, 84, 84, "…", 728, 738, 739, 747, 749], "ζ = 1/4*": [20, 20, 35, 53, 54, 56, 62, 68, 72, 73, 74, 75, 77, 79, 80, "…", 728, 739, 739, 747, 748], "ζ = 1/2": [39, 39, 39, 39, 56, 56, 64, 64, 70, 70, 75, 75, 76, 76, 83, 83, 84, 84, 90, 90, 95, 95, 97, 97, 99, 99, 109, 109, 113, 113, "…", 697, 697, 701, 701, 723, 723, 739, 739, 748, 748]}, "(0, ζ, 0)": {"ζ = 0": [0, 0, 0, 53, 57, 66, 70, 70, 70, 71, 72, 73, 79, 79, 83, 84, 84, "…", 728, 738, 739, 747, 749], "ζ = 1/4*": [25, 27, 46, 56, 56, 64, 67, 68, 68, 71, 71, 72, 79, 80, 83, 84, 84, "…", 717, 751, 751, 753, 759], "ζ = 1/2": [48, 48, 48, 48, 62, 62, 66, 66, 71, 71, 75, 75, 77, 77, 82, 82, 90, 90, 91, 91, 93, 93, 97, 97, 104, 104, 107, 107, 114, 114, "…", 692, 692, 698, 698, 707, 707, 758, 758, 764, 764]}, "(0, 0, ζ)": {"ζ = 0": [0, 0, 0, 53, 57, 66, 70, 70, 70, 71, 72, 73, 79, 79, 83, 84, 84, "…", 728, 738, 739, 747, 749], "ζ = 1/4*": [28, 29, 45, 53, 58, 64, 65, 70, 71, 71, 72, 74, 75, 79, 80, "…", 733, 739, 740, 747, 748], "ζ = 1/2": [49, 49, 54, 54, 59, 59, 65, 65, 73, 73, 75, 75, 77, 77, 81, 81, 81, 81, 86, 86, 94, 94, 95, 95, 95, 95, 108, 108, 115, 115, 118, 118, "…", 694, 694, 700, 700, 731, 731, 740, 740, 747, 747]}}, "density_of_states": {"bin_width_cm-1": 40, "percent_of_modes": [1, 14, 19, 11, 13, 5, 0, 6, 2, 3, 9, 0, 0, 0, 0, 0, 4, 8, 4, 1]}, "mean_frequency_cm-1": 271, "mean_frequency_by_element_cm-1": {"Ba": 96, "Al": 485, "O": 349}, "debye_temperature_of_the_mean_frequency_K": 520, "widest_gap_cm-1": 216, "branch_groups": [{"branches": 60, "range_cm-1": [0, 242], "kinetic_energy_percent": {"Ba": 60, "O": 35}}, {"branches": 8, "range_cm-1": [277, 342], "kinetic_energy_percent": {"O": 96}}, {"branches": 12, "range_cm-1": [388, 445], "kinetic_energy_percent": {"O": 74, "Al": 25}}, {"branches": 4, "range_cm-1": [661, 670], "kinetic_energy_percent": {"O": 90, "Al": 10}}, {"branches": 12, "range_cm-1": [682, 767], "kinetic_energy_percent": {"O": 57, "Al": 43}}], "zero_point_energy_meV_per_atom": 50.4, "vibrational_free_energy_meV_per_atom": {"50 K": 50, "100 K": 46, "200 K": 30, "298 K": 4, "600 K": -113, "1000 K": -326}, "vibrational_entropy_J_per_K_mol_atoms": {"50 K": 3.6, "100 K": 10.4, "200 K": 21.1, "298 K": 28.9, "600 K": 44.6, "1000 K": 56.9}, "isochoric_heat_capacity_J_per_K_mol_atoms": {"50 K": 6.8, "100 K": 12.7, "200 K": 18.2, "298 K": 20.8, "600 K": 23.6, "1000 K": 24.4}, "isochoric_specific_heat_at_298_K_J_per_g_K": 0.331, "mean_on_site_force_constant_N_per_m": {"Ba": 89, "Al": 459, "O": 156}, "rms_displacement_along_one_axis_at_298_K_Å": {"Ba": 0.095, "Al": 0.078, "O": 0.112}, "rms_displacement_along_one_axis_at_0_K_Å": {"Ba": 0.038, "Al": 0.044, "O": 0.066}, "rms_displacement_by_axis_at_298_K_Å": {"Ba": {"a": 0.093, "b": 0.09, "c": 0.1}, "Al": {"a": 0.078, "b": 0.074, "c": 0.08}, "O": {"a": 0.113, "b": 0.107, "c": 0.115}}}, "structure": {"cell": {"a": 10.507, "b": 8.211, "c": 7.282}, "sites": [["Ba", "4c", 0.0366, 0.25, 0.0955], ["Ba", "8d", 0.1629, 0.0264, 0.6039], ["Al", "4c", 0.3951, 0.25, 0.8113], ["O", "4c", 0.231, 0.25, 0.8702], ["O", "4c", 0.4866, 0.25, 0.0173], ["O", "8d", 0.0722, 0.5664, 0.1962]], "relaxed_in": "r²SCAN", "starting_structure": "a calculated one from the Materials Project"}, "ground_state": {"method": "r²SCAN", "program": "dft", "energy_above_hull_meV_per_atom": 0, "magnetic_order": "ferromagnetic", "kind_of_order_is_decided_in_this_method": false}, "notes_on_the_results": {"notes": ["The zone's boundary is listed only where a wave doubles the cell. The softest mode there has 85% of its kinetic energy on Ba and 11% on O, and moves the atoms mostly along b. Ba moves furthest.", "It's calculated as a metal, without LO–TO splitting, so if the real crystal has a gap, the top of each band of modes may be too low.", "The forces are those of its calculated ferromagnetic order at 0 K.", "The remaining notes are on the crystal's structure and ground state.", "The magnetic order is undecided, since no order with opposed spins was tried."]}, "run_times": {"this_property": ["r²SCAN single point, 120 runs (spin-polarised): from 67 s (32 atoms, 96 k-points) to 5.6 min (64 atoms, 48 k-points) on 16 vCPUs (AMD EPYC), summing to 7.1 h.", "phonopy, phonon spectrum and thermal properties from given force constants (32 atoms): 3 s on 4 vCPUs (AMD EPYC).", "phonopy, phonon density of states from given force constants (32 atoms): 2 s on 4 vCPUs (AMD EPYC).", "phonopy, phonon dispersion from given force constants (32 atoms): 2 s on 4 vCPUs (AMD EPYC).", "Together these used 114 vCPU-hours."]}}